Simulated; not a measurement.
{"formula": "Na3RuO4", "space_group": "C2/m", "property": "lattice thermal conductivity", "of": {"temperature_K": 600}, "method": {"name": "the phonons' Boltzmann equation with three-phonon, four-phonon and isotope scattering but none by spins, and wave-like tunnelling between branches, on forces from r²SCAN", "program": "The DFT code, phono3py 4.13 and FourPhonon 1.3, with our own scripts for the force constants", "known_error": "In our test of r²SCAN near 300 K on 7 crystals with such strongly damped phonons, it was typically a factor of 1.4 from the measured value, and mostly too low. None of those was a metal or a magnet, or held hydrogen."}, "notes": ["The crystal is taken as perfectly ordered, and any mixing of its elements on one kind of site, as in a solid solution, would usually lower the conductivity, and greatly if their masses differ widely.", "The conductivity is a mean over directions, for the perfect lattice as it is at 0 K, whether or not that survives to this temperature.", "The force constants were fitted to the forces in 36 randomly displaced supercells, with Born charges found by perturbation theory with PBEsol+U, on the crystal as relaxed in that, with a U of 3.5 eV on Ru.", "The forces are those of the antiferromagnetic state that was calculated, at 0 K. Heat that the spins carry is left out, and so is their scattering of phonons. That scattering would lower the lattice's part, above all where the spins are disordered. In our test at 300 K, MnF₂, MnO and MnTe, and NiO and Fe₂O₃ with a U, came out at 0.7 to 1.4 times their measured conductivities, but Cr₂O₃ at 3.4 times.", "The strongest bonds set the cubic forces' share, which says little of a loosely held atom.", "The carriers' medians are weighted by the heat that each mode carries, and that of the free path needn't be the product of the other two. These medians follow whichever modes still carry the heat, so more scattering can raise them.", "Branches are counted from the lowest at each wavevector.", "The phonons' mesh has 210 wavevectors, and a listed mode's share of the heat is that of all its equivalent wavevectors together. The modes nearest Γ also stand for the longer waves that the mesh misses, so their shares, and those of the lowest frequencies, depend on the mesh. The four-phonon rates are sampled at random, so the lifetime and share of a mode that is scattered mostly that way can be far off.", "Tunnelling between branches is in the conductivity, and is left out of the shares of the heat and of the medians.", "An element's sites are numbered in the order in which the structure lists them.", "The heat capacity and the diffusivity too are the vibrations' alone.", "Wavevectors q are in the reciprocal axes of the conventional cell. After ≡ comes the shortest equivalent one.", "The remaining notes are on the crystal's structure and ground state.", "r²SCAN can choose the wrong magnetic order, or give one to a crystal that really has none."], "caution": "Some of these results are doubtful; see the notes after them.", "structure": {"cell": {"a": 10.983, "b": 12.753, "c": 5.664, "beta": 109.78}, "sites": [["Na", "2a", 0, 0, 0], ["Na", "2b", 0, 0.5, 0], ["Na", "4f", 0.25, 0.25, 0.5], ["Na", "4g", 0, 0.242, 0], ["Na", "4h", 0, 0.1242, 0.5], ["Na", "8j", 0.2454, 0.3748, 0.0179], ["Ru", "4h", 0, 0.3724, 0.5], ["Ru", "4i", 0.245, 0, 0.4754], ["O", "4i", 0.155, 0, 0.7027], ["O", "4i", 0.3876, 0, 0.2995], ["O", "8j", 0.1021, 0.2728, 0.7234], ["O", "8j", 0.1216, 0.3887, 0.3117], ["O", "8j", 0.1456, 0.1075, 0.2689]], "relaxed_in": "r²SCAN", "starting_structure": "a calculated one from the Materials Project"}, "values": {"conductivity_W_per_m_K": 1.3, "conductivity_by_axis_W_per_m_K": {"a": 1.4, "b": 1.2, "c": 1.4}, "isotopically_pure_conductivity_W_per_m_K": 1.3, "conductivity_in_100_nm_grains_W_per_m_K": 1.2, "conductivity_by_axis_within_one_100_nm_grain_W_per_m_K": {"a": 1.3, "b": 1.1, "c": 1.3}, "frequency_below_which_heat_is_carried_in_100_nm_grains_cm-1": {"50%": 71, "90%": 313}, "percent_of_heat_by_the_lowest_three_branches_in_100_nm_grains": 53, "lattice_thermal_diffusivity_mm2_per_s": 0.39, "isochoric_heat_capacity_MJ_per_m3_K": 3.34, "heat_carriers": {"median_free_path_nm": 4.8, "median_speed_km_per_s": 3.0, "median_lifetime_ps": 1.5, "percent_of_heat_capacity_that_carries_half_the_heat": 0.57}, "frequency_below_which_heat_is_carried_cm-1": {"50%": 69, "90%": 278}, "percent_of_heat_by_frequency_cm-1": {"0 to 50": 27, "50 to 100": 41, "100 to 150": 9, "150 to 200": 6, "200 to 250": 5, "250 to 300": 3, "300 to 350": 1, "350 to 400": 1, "400 to 450": 1, "450 to 500": 1, "over 500": 5}, "percent_of_heat_by_branch": {"1": 6, "2": 34, "3": 16, "4": 13, "5": 3, "6": 1, "7 to 96": 27}, "modes_that_carry_the_most_heat": [{"branch": 2, "at": "q = (0, 1/3, 1/7)", "equivalent_wavevectors": 4, "frequency_cm-1": 45, "speed_km_per_s": 3.5, "lifetime_ps": 6.1, "percent_of_heat": 3.9}, {"branch": 2, "at": "q = (1/5, 1/3, 0)", "equivalent_wavevectors": 4, "frequency_cm-1": 38, "speed_km_per_s": 3.4, "lifetime_ps": 6.0, "percent_of_heat": 3.6}, {"branch": 2, "at": "q = (2/5, 0, −1/7)", "equivalent_wavevectors": 2, "frequency_cm-1": 47, "speed_km_per_s": 3.5, "lifetime_ps": 11, "percent_of_heat": 2.9}, {"branch": 1, "at": "q = (1/5, 0, −1/7)", "equivalent_wavevectors": 2, "frequency_cm-1": 32, "speed_km_per_s": 3.5, "lifetime_ps": 7.8, "percent_of_heat": 2.8}, {"branch": 4, "at": "q = (0, 1/3, 0)", "equivalent_wavevectors": 2, "frequency_cm-1": 51, "speed_km_per_s": 5.5, "lifetime_ps": 2.4, "percent_of_heat": 2.5}, {"branch": 2, "at": "q = (1/5, 1/3, −1/7)", "equivalent_wavevectors": 4, "frequency_cm-1": 44, "speed_km_per_s": 3.5, "lifetime_ps": 3.5, "percent_of_heat": 2.2}, {"branch": 2, "at": "q = (0, 1/3, 0)", "equivalent_wavevectors": 2, "frequency_cm-1": 31, "speed_km_per_s": 3.4, "lifetime_ps": 5.6, "percent_of_heat": 2.2}, {"branch": 2, "at": "q = (1/5, 0, −1/7)", "equivalent_wavevectors": 2, "frequency_cm-1": 32, "speed_km_per_s": 3.4, "lifetime_ps": 5.5, "percent_of_heat": 2.0}], "heat_capacity_weighted_anharmonic_linewidth_percent_of_frequency": 8.0, "that_linewidth_without_four_phonon_scattering_percent": 4.1, "cubic_forces_at_classical_thermal_displacements_percent_of_harmonic": 26, "four_phonon_percent_of_heat_carrying_phonons_scattering": 26, "tunnelling_percent_of_conductivity": 49}, "ground_state": {"method": "r²SCAN", "program": "dft", "energy_above_hull_meV_per_atom": 0, "magnetic_order": "antiferromagnetic"}, "notes_on_the_results": {"notes": ["The conductivity would be 31% higher without four-phonon scattering, and unchanged in the relaxation-time approximation.", "Our own correction for the longest sound waves, which phono3py's mesh samples poorly, gives 7% of the conductivity.", "The grains' walls are taken to scatter every phonon. The conductivity in grains includes 0.64 W/(m K) of tunnelling, which was calculated again with the walls' scattering added to the modes' widths. The values by axis within one grain include tunnelling.", "Tunnelling isn't calculated again for the mean values without four-phonon scattering and with one isotope of each element, but is held at 0.64 W/(m K).", "By the fitted force constants, the lowest optical mode at Γ is 43 cm⁻¹, with 94% of its kinetic energy on Na (88% on Na1); and the lowest mode of the waves that double the cell, at the zone-boundary point q = (1, 0, 0) ≡ (0, 1, 0), is 34 cm⁻¹, with 96% of its kinetic energy on Na (84% on Na1). Under 40 cm⁻¹ the fit can be off by tens of cm⁻¹, and can hide a weak instability. A mode can be low because its atoms are heavy, so these shares needn't show which atom is held most loosely. But a separate calculation by frozen waves gave 45 cm⁻¹ for the lowest mode of the waves that double the cell. So at least one of the two calculations is off there, and the conductivity may be too.", "At 600 K its phonons are strongly damped. Heat then also shifts their frequencies, which is left out, and can change the value by a third or more.", "A separate calculation of its harmonic spectrum, by frozen waves, found no imaginary mode at its own wavevectors.", "The remaining notes are on the crystal's structure and ground state.", "Without a U, the gap in r²SCAN of a compound with moments on an open d shell can be several times too narrow.", "The ground state leaves out spin–orbit coupling, which is strong on Ru, and can change or remove the moments, and with them the order and any gap."]}, "run_times": {"this_property": ["Drawing of randomly displaced supercells: 9 s on 4 vCPUs (AMD EPYC).", "r²SCAN single point, 40 runs (spin-polarised): from 48 s (256 atoms, 2 k-points) to 7.0 min (320 atoms, 2×2×2 k-mesh) on 16 vCPUs (AMD EPYC), summing to 87 min.", "PBEsol+U single point, 2 runs (64 atoms, spin-polarised): 16 s (16 k-points) and 36 s (63 k-points) on 16 vCPUs (AMD EPYC).", "PBEsol+U relaxation (64 atoms, 16 k-points, spin-polarised, 6 steps): 27 s on 16 vCPUs (AMD EPYC).", "PBEsol+U single point with band energies, 3 runs (64 atoms, 63 k-points, spin-polarised): from 46 s (bands at 11 k-points) to 2.0 min (bands at 54 k-points) on 16 vCPUs (AMD EPYC), summing to 4.4 min.", "PBEsol+U DFPT permittivity and Born charges with their ground state (64 atoms, 32 k-points, further k-points of its own for the field's response, spin-polarised): 5.7 min on 16 vCPUs (AMD EPYC).", "phono3py and FourPhonon, phonon Boltzmann transport with three-phonon scattering and randomly sampled four-phonon processes, after a fit of force constants to given forces (32 atoms, 210 three-phonon q-points): 12 min on 16 vCPUs (Intel Xeon).", "Together these used 30 vCPU-hours."]}}